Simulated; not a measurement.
{"formula": "Na3Ag3ZnCl8", "space_group": "R-3m", "property": "band gap", "method": {"name": "HSE06, without phonons or spin–orbit coupling, but for the values that name the coupling", "program": "dft"}, "values": {"band_gap_eV": 4.24, "gap_type": "direct", "valence_top_at": "Γ", "conduction_bottom_at": "Γ", "least_direct_gap_eV": 4.24, "band_gap_with_spin_orbit_eV": 4.19}, "structure": {"cell": {"a": 7.834, "c": 19.205}, "sites": [["Na", "9d", 0.5, 0, 0.5], ["Ag", "9e", 0.5, 0, 0], ["Zn", "3a", 0, 0, 0], ["Cl", "6c", 0, 0, 0.2502], ["Cl", "18h", 0.1504, 0.8496, 0.0745]], "relaxed_in": "r²SCAN", "starting_structure": "a calculated one from the Alexandria database"}, "ground_state": {"method": "r²SCAN", "program": "dft", "energy_above_hull_meV_per_atom": 25, "band_gap_eV": 3.27, "magnetic_order": "none"}, "notes_on_the_results": {"notes": ["The gap with spin–orbit coupling is HSE06's, less the 0.05 eV that the coupling takes from the gap in r²SCAN on this structure.", "The remaining notes are on the crystal's structure and ground state.", "The crystal's relaxation began in space group C2/m with 15 atoms in the primitive cell, and ended within 0.03 Å of the higher symmetry of space group R-3m."], "on_the_method": {"known_error": "In our tests on ten ionic halides to which it gave 4 to 6 eV, HSE06 was 1.1 to 2.6 eV narrower than the measured band gap."}}, "run_times": {"this_property": ["HSE06 single point with band energies (15 atoms, 16 k-points, bands at 3 k-points): 39 s on 16 vCPUs (Intel Xeon).", "r²SCAN+SOC single point with band energies (15 atoms, 3×3×3 k-mesh, with a search for the band edges over many further k-points): 15 s on 16 vCPUs (Intel Xeon).", "Together these used 14 vCPU-minutes.", "Of these, the runs added for a study of the band edges with spin–orbit coupling (methods run: r²SCAN+SOC) used 4.0 vCPU-minutes.", "A calculation may also rest on runs that weren't added for it."]}}